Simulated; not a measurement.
{"formula": "YMn2Ga2C", "space_group": "P4/mmm", "property": "magnetic moments under pressure", "method": {"name": "r²SCAN, from cells of slightly less and more volume with the shape and atoms relaxed, at 0 K", "program": "dft", "known_error": "In our tests of r²SCAN on three strongly magnetic metals, the net moment's fall with pressure was within 12% of the measured one in two of them, but three times too small in YFe₂, and in 29 crystals whose d ln m/d ln V was 1 or more, another meta-GGA found no magnetic order in half, and typically differed by a factor of two in the rest."}, "notes": ["r²SCAN can give V, Cr or Mn moments that are too large, or that the real metal lacks, and may then make it far too soft. In one test, on ten metals in which a third or more of the atoms were of those elements and had at least 1 μB, three bulk moduli were 24 to 43% below the measured ones, and the rest within 18%.", "The remaining notes are on the crystal's structure and ground state.", "r²SCAN can give a metal moments that are too large, or that the real one lacks, and can choose the wrong order."], "structure": {"cell": {"a": 4.035, "c": 5.551}, "sites": [["Y", "1a", 0, 0, 0], ["Mn", "2e", 0, 0.5, 0.5], ["Ga", "2h", 0.5, 0.5, 0.2172], ["C", "1b", 0, 0, 0.5]], "relaxed_in": "r²SCAN", "starting_structure": "a calculated one from the Alexandria database"}, "values": {"log_moment_slope_with_log_volume": 0.99, "hydrostatic_bulk_modulus_GPa": 114}, "ground_state": {"method": "r²SCAN", "program": "dft", "energy_above_hull_meV_per_atom": 8, "magnetic_order": "antiferromagnetic"}, "notes_on_the_results": {"notes": ["With 2% less and more volume (steps of 0.02 in ln V), and the shape and atoms relaxed, in the same magnetic order, the pressure changes by +2.39 and −2.19 GPa, which is a bulk modulus of 114 GPa. Each 1% of volume changes a by 0.32% and c by 0.36%.", "The integral of the spin density's size, which is 1.22 μB per atom, changes by −2.00% when squeezed and by +1.95% when stretched, so d ln m/d ln V is 0.99."]}, "run_times": {"this_property": ["r²SCAN relaxation in a fixed cell, 5 runs (12 atoms, 486 k-points, spin-polarised): from 18 s (1 step) to 25 s (3 steps) on 16 vCPUs (AMD EPYC), summing to 1.8 min."]}}